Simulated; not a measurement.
{"series": "Permittivity and gap: rutile TiO₂ with n times 1 Lu for Ti and 1 Ta for Ti, in the lowest arrangement found, stress-free", "what_changes": "the share", "about": "These values are gathered from the members' own records, and the series may have further members that aren't given here. A pair of members is compared in the methods that have both. The methods disagree on it if two put it in opposite orders, each by more than any stated margin, and it's otherwise too close to tell if one is within that margin. Signs are counted likewise. A percentage is null where the mean size is within the margin. Agreement between methods doesn't show that they're right.", "quantities": [{"quantity": "1000 over the mean static permittivity"}, {"quantity": "the permittivity between fields of ±1 MV/cm along the most polarisable axis", "methods_and_checks": [{"for": ["n = 0"], "about": "DFT in VASP at 0 K, in small ordered cells, from structures that the learned potential PET-MAD proposed. Each functional has its own relaxations. Of the checks against measurements that bear on such cells, r²SCAN+rVV10 passed none and missed 1, as the members' records say."}, {"for": ["n = 1 in 16 formula units, Ti₁₄LuTaO₃₂", "n = 1 in 8 formula units, Ti₆LuTaO₁₆"], "about": "DFT in VASP at 0 K, in small ordered cells, from structures that the learned potential PET-MAD proposed. Each functional has its own relaxations. Of the checks against measurements that bear on such cells, r²SCAN+rVV10 passed none and missed 1, as the members' records say. A doped cell is one arrangement in one shape of cell, either of which can decide the sign of a change."}], "members": [{"member": "n = 0", "note": "Its own record lists a doubt.", "LDA": 272.0}, {"member": "n = 1 in 16 formula units, Ti₁₄LuTaO₃₂", "note": "Its own record lists a doubt.", "LDA": 178.0}, {"member": "n = 1 in 8 formula units, Ti₆LuTaO₁₆", "note": "As the cell repeats, its added Lu and Ta atoms form endless rows of sites under 4.7 Å apart. Its own record lists a doubt.", "LDA": 136.0}], "agreement": {"margin": 8.2, "all methods": {"on_each_member's_sign": {"agree": 3, "disagree": 0}, "on_each_pair's_order": {"agree": 3, "disagree": 0}}}}, {"quantity": "the gap, in eV", "methods_and_checks": [{"for": ["n = 0"], "about": "DFT in VASP at 0 K, in small ordered cells, from structures that the learned potential PET-MAD proposed. Each functional has its own relaxations, but for the hybrids and any G₀W₀, which are on the r²SCAN+rVV10 structures. Of the checks against measurements that bear on such cells, HSE06 passed 1 and missed none, as the members' records say."}, {"for": ["n = 1 in 16 formula units, Ti₁₄LuTaO₃₂", "n = 1 in 8 formula units, Ti₆LuTaO₁₆"], "about": "DFT in VASP at 0 K, in small ordered cells, from structures that the learned potential PET-MAD proposed. Each functional has its own relaxations, but for the hybrids and any G₀W₀, which are on the r²SCAN+rVV10 structures. Of the checks against measurements that bear on such cells, HSE06 passed 1 and missed none, as the members' records say. A doped cell is one arrangement in one shape of cell, either of which can decide the sign of a change."}], "members": [{"member": "n = 0", "note": "Its own record lists a doubt.", "LDA": 1.84, "HSE06": 3.4, "dielectric-dependent hybrid": 3.0, "G₀W₀": 3.56}, {"member": "n = 1 in 16 formula units, Ti₁₄LuTaO₃₂", "note": "Its own record lists a doubt.", "LDA": 1.79, "HSE06": 3.37, "dielectric-dependent hybrid": 3.06}, {"member": "n = 1 in 8 formula units, Ti₆LuTaO₁₆", "note": "As the cell repeats, its added Lu and Ta atoms form endless rows of sites under 4.7 Å apart. Its own record lists a doubt.", "LDA": 2.0, "HSE06": 3.59, "dielectric-dependent hybrid": 3.38}], "agreement": {"margin": 0.02, "all methods": {"on_each_member's_sign": {"agree": 3, "disagree": 0}, "on_each_pair's_order": {"agree": 2, "disagree": 1}}}}]}